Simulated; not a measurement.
{"formula": "SrPTe3", "space_group": "P2_1/c", "property": "band gap under pressure", "method": {"name": "r²SCAN+rVV10, from cells of slightly less and more volume with the shape and atoms relaxed, at 0 K", "program": "dft", "known_error": "In our tests of r²SCAN on nine mostly stiff crystals without moments, the gap's dE/d ln V was on average 1.0 eV from the measured one and its dE/dP 7 meV per GPa, though a soft crystal's error per GPa can be many times that."}, "notes": ["The slopes leave out spin–orbit coupling, which can change them.", "The remaining notes are on the crystal's structure and ground state.", "The gap in r²SCAN+rVV10 is typically 20 to 30% too narrow, by our tests."], "caution": "Some of these results are doubtful; see the notes after them.", "values": {"gap_slope_with_pressure_meV_per_GPa": null, "gap_slope_with_log_volume_eV": null, "least_direct_gap_slope_with_log_volume_eV": 0.4, "hydrostatic_bulk_modulus_GPa": 29.5}, "structure": {"cell": {"a": 7.653, "b": 8.181, "c": 12.729, "beta": 124.59}, "sites": [["Sr", "4e", 0.2223, 0.1022, 0.2546], ["P", "4e", 0.1124, 0.6027, 0.0591], ["Te", "4e", 0.1226, 0.1913, 0.9482], ["Te", "4e", 0.2696, 0.715, 0.9503], ["Te", "4e", 0.3774, 0.0102, 0.7705]], "relaxed_in": "r²SCAN+rVV10", "starting_structure": "a calculated one from the Alexandria database"}, "ground_state": {"method": "r²SCAN+rVV10", "program": "dft", "energy_above_hull_meV_per_atom": 32, "band_gap_eV": 1.42, "band_gap_with_spin_orbit_eV": 1.36, "magnetic_order": "none"}, "notes_on_the_results": {"notes": ["With 2% less and more volume (steps of 0.02 in ln V), and the shape and atoms relaxed, the pressure changes by +0.62 and −0.56 GPa, which is a bulk modulus of 29.5 GPa. Each 1% of volume changes a by 0.32%, b by 0.35% and c by 0.35%, and the angles too.", "The r²SCAN+rVV10 gap changes by −25 meV when squeezed and by +11 meV when stretched. Those make no single slope, as the top of the valence bands moves to another k-point when squeezed. The squeezed side alone gives a dE/d ln V of 1.27 eV and the stretched side 0.56, and neither counts as a result.", "The least direct gap changes by −8 meV when squeezed and by +8 meV when stretched, so its dE/d ln V is 0.40 eV and its dE/dP is −13.7 meV per GPa.", "A slope of under 1 eV in the volume is within the method's error, so even its sign is unsure."]}, "run_times": {"this_property": ["r²SCAN+rVV10 relaxation in a fixed cell, 7 runs (20 atoms, 60 k-points): from 32 s (3 steps) to 62 s (5 steps) on 16 vCPUs, summing to 5.3 min.", "r²SCAN+rVV10 single point with band energies, 3 runs (20 atoms, 18 k-points, bands at 51 k-points): 19 to 50 s each on 16 vCPUs (Intel Xeon), summing to 1.7 min.", "Together these used 1.9 vCPU-hours."]}}